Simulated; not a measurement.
{"material": "amorphous Zr₅₁Ga₂₆W₂₃ oxide", "family": "optical oxide films and glasses", "design": {"base": "Zr", "second": "Ga", "second_percent": 26, "third": "W", "third_percent": 23, "fourth": null, "fourth_percent": 0}, "nominal_atomic_percent": {"Ga": 8.39, "O": 67.74, "W": 7.42, "Zr": 16.45}, "method": "One cell of this glass, which learned potentials quenched from the melt and DFT then relaxed. One cell's values scatter about the glass's. Springs kept the hot anions from pairing. So fast a quench leaves more disorder than a real glass has, and the composition may really crystallise or unmix. VASP then calculated the cells in r²SCAN+rVV10 at one k-point, without spin. A cell counts as relaxed if no force is over 0.15 eV/Å. A learned potential proposes how the ions follow a strain or a field, and directions in which it slides are pinned. That can leave one cell's modulus a fifth too high. The moduli are Voigt's averages, an upper bound. Neighbours are counted within 1.32 times the cation's usual distance to its three nearest anions, and their means are over the cations. The mean bond length averages each kind of bond's median. The formation energy is from the elements' crystals and molecules, whose runs had their own cutoff and k-meshes, with no correction. The electrons' responses are plain r²SCAN's. The spectrum is of independent electrons on a finer mesh, with the empty bands raised by HSE06's shift. Tauc's line is fitted where α is 30,000 to 200,000 per cm, and no gap is given where it ends well below the cells' lowest transitions. The index is at 633 nm, from ε∞ in a finite field, with that spectrum's dispersion.", "check_against_measurements": {"summary": "Against measurements on dense films and bulk glasses of oxides and oxynitrides, this method's mean error, and its root-mean-square error in a change, were: density 1% low and 5% (45 cases); Young's modulus 18% low and 21% (29 cases); index 1% high and 3% (34 cases); dielectric constant κ 3% low and 37% (76 cases); Tauc gap 13% low and 23% (31 cases, and 1 with no value). Over amorphous materials of all sorts, they were 1% high and 2% for 50 bond lengths, and 1% high and 13% for 53 coordination numbers. No formation energy or thermal conductivity was compared.", "properties": {"density": {"bar": "met", "least_change_taken_as_resolved": "12%"}, "Young's modulus": {"bar": "missed, with an error in a change of 21% (23% among films), against a bar of 11% and 64% for predicting no change", "least_change_taken_as_resolved": "26%"}, "refractive index": {"bar": "missed, with an error in a change of 4.1% among films, against a bar of 3.5% and 19% for predicting no change", "least_change_taken_as_resolved": "7%"}, "dielectric constant κ": {"bar": "missed, with an error in a change of 37% (45% among films), against a bar of 15% and 90% for predicting no change", "least_change_taken_as_resolved": "57%"}, "Tauc gap": {"bar": "missed, with an error in a change of 23%, against a bar of 9% and 39% for predicting no change", "least_change_taken_as_resolved": "26%"}, "mean bond length": {"bar": "missed, with an error in a change of 2.7% among films, against a bar of 2% and 22% for predicting no change", "least_change_taken_as_resolved": "4%"}, "mean coordination number": {"bar": "missed, with an error in a change of 13% (15% among films), against a bar of 10% and 69% for predicting no change", "least_change_taken_as_resolved": "17%"}}}, "known_limit": "In the comparison with measurements, five of nine films with much La or Zr had a calculated κ of 1.6 to 1.8 times the measured one, though two of LaLuO₃ had a third too little. So a rise in κ that comes from adding either may not be real.", "atoms_in_the_cell": {"Ga": 8, "O": 68, "W": 8, "Zr": 16}, "density_g_per_cm3": 5.813, "youngs_modulus_gpa": 92.791, "mean_coordination": 5.5, "mean_bond_length_angstrom": 2.016, "formation_energy_ev_per_atom": -2.859, "static_dielectric_constant": 17.6, "refractive_index": 2.089, "tauc_gap_ev": 4.181, "bulk_modulus_gpa": 65.141, "shear_modulus_gpa": 36.746, "electronic_dielectric_constant": 4.181, "hse06_gap_between_levels_at_gamma_ev": 3.965, "failures": [], "structure_from_the_learned_potential": {"cubic_cell_side_angstrom": 11.006, "positions_angstrom": {"Ga": [[0.608, 8.657, 4.673], [8.03, 9.208, 9.167], [7.26, 6.921, 7.284], [2.766, 0.093, 8.159], [6.908, 9.819, 6.527], [10.904, 9.11, 8.025], [10.723, 6.995, 10.444], [7.678, 8.828, 1.394]], "O": [[4.682, 8.027, 5.161], [8.164, 6.345, 4.193], [1.298, 3.296, 0.986], [4.179, 4.91, 9.394], [3.636, 2.305, 0.059], [2.54, 0.072, 5.489], [3.492, 0.013, 9.857], [4.619, 8.458, 10.22], [10.725, 7.236, 3.91], [2.211, 7.212, 2.262], [3.558, 2.853, 4.81], [7.239, 9.522, 10.777], [1.626, 1.53, 2.603], [1.014, 10.584, 8.3], [3.697, 9.723, 7.268], [2.434, 8.621, 4.632], [6.156, 1.764, 10.377], [2.181, 10.107, 1.24], [8.75, 4.398, 10.538], [2.869, 4.91, 3.366], [4.625, 4.531, 6.589], [0.418, 4.993, 2.669], [7.426, 0.701, 1.589], [9.85, 4.161, 4.388], [7.094, 8.089, 5.839], [3.178, 6.685, 0.024], [5.563, 10.519, 5.486], [5.016, 10.325, 1.093], [0.318, 7.425, 8.744], [7.434, 5.12, 6.981], [0.392, 8.339, 6.448], [10.946, 0.262, 0.8], [8.538, 10.559, 6.016], [6.606, 10.117, 8.33], [9.044, 5.464, 1.922], [9.76, 2.832, 1.432], [8.342, 2.818, 6.008], [4.739, 1.846, 2.769], [8.89, 7.002, 10.738], [1.764, 4.844, 7.915], [5.598, 7.023, 8.146], [10.509, 3.352, 8.505], [9.626, 10.12, 8.883], [10.211, 1.418, 6.742], [0.949, 1.809, 9.931], [0.554, 8.356, 0.321], [6.755, 3.914, 1.063], [10.078, 1.446, 4.023], [0.497, 5.409, 10.853], [4.081, 10.437, 3.592], [1.011, 3.249, 5.697], [5.25, 5.797, 3.92], [9.199, 1.738, 10.062], [7.134, 7.052, 1.724], [4.647, 7.885, 2.589], [6.239, 3.461, 4.62], [10.612, 5.687, 6.691], [2.881, 7.16, 8.261], [0.361, 9.893, 3.361], [6.964, 9.317, 3.06], [9.465, 9.12, 1.644], [6.127, 2.423, 7.403], [2.132, 6.324, 5.738], [2.943, 1.831, 7.648], [7.352, 1.088, 4.203], [4.128, 4.498, 1.325], [8.534, 7.788, 8.198], [6.249, 5.899, 10.458]], "W": [[6.268, 3.809, 6.384], [1.172, 6.39, 7.24], [7.739, 5.704, 0.4], [3.861, 9.692, 5.467], [9.749, 5.762, 3.533], [4.25, 6.788, 9.328], [8.791, 1.195, 5.236], [0.173, 9.704, 1.541]], "Zr": [[5.98, 0.148, 2.861], [10.275, 3.593, 6.555], [10.499, 1.051, 8.692], [2.147, 5.327, 1.352], [3.342, 6.827, 3.934], [6.419, 7.479, 3.877], [3.057, 1.149, 3.877], [10.72, 3.493, 10.596], [7.896, 2.211, 0.494], [2.122, 1.17, 0.427], [3.564, 8.526, 1.079], [0.122, 2.977, 2.83], [2.784, 3.422, 6.647], [5.476, 10.753, 10.217], [4.669, 3.916, 3.291], [5.026, 3.619, 10.758]]}}, "structure_relaxed_by_dft": {"cubic_cell_side_angstrom": 10.934, "positions_angstrom": {"Ga": [[0.581, 8.634, 4.647], [7.973, 9.157, 9.136], [7.309, 6.846, 7.224], [2.734, 0.125, 8.039], [6.869, 9.742, 6.48], [10.767, 9.034, 7.974], [10.609, 6.955, 10.389], [7.603, 8.791, 1.412]], "O": [[4.656, 7.921, 5.173], [8.079, 6.223, 4.182], [1.282, 3.261, 0.984], [4.131, 4.866, 9.239], [3.606, 2.318, 0.01], [2.484, 0.04, 5.563], [3.419, 0.027, 9.783], [4.595, 8.428, 10.128], [10.601, 7.237, 3.867], [2.173, 7.165, 2.235], [3.613, 2.882, 4.837], [7.152, 9.467, 10.726], [1.64, 1.531, 2.62], [0.988, 10.51, 8.216], [3.753, 9.66, 7.252], [2.409, 8.529, 4.638], [6.124, 1.769, 10.31], [2.147, 10.047, 1.237], [8.636, 4.365, 10.455], [2.838, 4.83, 3.309], [4.709, 4.565, 6.541], [0.415, 4.984, 2.663], [7.342, 0.682, 1.63], [9.774, 4.091, 4.336], [7.085, 8.016, 5.79], [3.169, 6.637, 10.912], [5.549, 10.442, 5.387], [4.951, 10.263, 1.102], [0.328, 7.358, 8.697], [7.508, 5.042, 6.965], [0.422, 8.266, 6.417], [10.864, 0.315, 0.793], [8.542, 10.431, 6.008], [6.549, 10.067, 8.279], [9.013, 5.487, 1.861], [9.677, 2.851, 1.448], [8.311, 2.762, 5.989], [4.666, 1.808, 2.781], [8.765, 6.979, 10.629], [1.669, 4.803, 7.943], [5.635, 6.985, 8.076], [10.383, 3.315, 8.437], [9.558, 10.086, 8.899], [10.21, 1.391, 6.647], [0.949, 1.819, 9.841], [0.534, 8.329, 0.293], [6.698, 3.929, 1.111], [10.032, 1.393, 3.957], [0.462, 5.372, 10.788], [3.956, 10.372, 3.608], [1.068, 3.229, 5.63], [5.196, 5.742, 3.891], [9.135, 1.72, 10.033], [7.04, 6.993, 1.72], [4.602, 7.842, 2.59], [6.277, 3.457, 4.53], [10.516, 5.672, 6.595], [2.887, 7.114, 8.14], [0.372, 9.885, 3.349], [6.914, 9.245, 3.082], [9.391, 9.073, 1.639], [6.088, 2.346, 7.289], [2.147, 6.175, 5.701], [2.972, 1.891, 7.599], [7.308, 1.057, 4.221], [4.103, 4.476, 1.272], [8.574, 7.802, 8.093], [6.138, 5.867, 10.368]], "W": [[6.314, 3.759, 6.309], [1.156, 6.354, 7.198], [7.634, 5.667, 0.403], [3.838, 9.588, 5.438], [9.686, 5.722, 3.501], [4.254, 6.753, 9.231], [8.779, 1.142, 5.212], [0.171, 9.673, 1.53]], "Zr": [[5.899, 0.126, 2.919], [10.237, 3.584, 6.487], [10.43, 1.049, 8.628], [2.126, 5.281, 1.311], [3.294, 6.742, 3.912], [6.372, 7.4, 3.876], [2.979, 1.189, 3.987], [10.622, 3.462, 10.524], [7.843, 2.187, 0.544], [2.118, 1.169, 0.419], [3.539, 8.473, 1.065], [0.13, 2.949, 2.845], [2.83, 3.518, 6.647], [5.405, 10.685, 10.134], [4.667, 3.872, 3.226], [4.996, 3.61, 10.625]]}}, "run_times": ["melt and quench on the learned potential PET-MAD-S 1.6 (with VASP's single points, to correct its pressure), 6 runs (96 to 100 atoms): 4,839 to 6,131 s each on 4 vCPUs (AMD EPYC, Intel Xeon).", "r²SCAN+rVV10 relaxation in VASP, 6 runs (96 to 100 atoms): 817 to 3,937 s each on 16 vCPUs (AMD EPYC).", "r²SCAN response to a field in VASP, 4 runs (96 to 100 atoms): 1,452 to 2,703 s each on 16 vCPUs (AMD EPYC, Intel Xeon).", "r²SCAN response to a field in VASP (again, by damped steps, as the Born charges had missed their sum rule), 2 runs (96 atoms): 2,038 to 3,277 s each on 16 vCPUs (AMD EPYC, Intel Xeon).", "r²SCAN+rVV10 force constants in VASP, 4 runs (96 to 100 atoms): 508 to 1,085 s each on 16 vCPUs (AMD EPYC, Intel Xeon).", "r²SCAN+rVV10 elastic constants in VASP, 6 runs (96 to 100 atoms): 1,430 to 2,156 s each on 16 vCPUs (AMD EPYC, Intel Xeon).", "HSE06 levels in VASP, 4 runs (96 to 100 atoms): 153 to 321 s each on 16 vCPUs (AMD EPYC, Intel Xeon).", "r²SCAN optical spectrum in VASP, 4 runs (96 to 100 atoms): 593 to 1,074 s each on 16 vCPUs (AMD EPYC)."]}